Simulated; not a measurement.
{"formula": "Ag3AuI8", "space_group": "C2/m", "property": "orbital make-up of the electronic states", "method": {"name": "r²SCAN+rVV10, with Löwdin's projections of the states", "program": "our DFT code", "known_error": "In our tests on 61 crystals, our DFT code and VASP agreed within 0.05 eV on a centre and 1 point on a share nine times in ten, but another choice of orbitals often changes a share by 10 to 60% of itself, and typically moves a centre by 0.1 eV, or by 0.3 for an early metal's d and 0.7 for a metal's p."}, "notes": ["Our DFT code projects the states on free atoms' orbitals, made orthogonal by Löwdin's method, and our own script averages over energy, so counts and shares are approximate.", "A shell's centre is the mean energy of the middle 80% of its filled states, over all its element's atoms, and its marks are the means around their 10% and 90% points. Its count includes its share of the bonds, so a formally empty shell has one too.", "Energies are from the Fermi level, and states are counted down to −12 eV, or −17 for I 5p. A shell may have gaps between its marks, so its centre is a mean and needn't be a level. Weight in a distant band can pull a mark far out, and the centre too.", "Densities of states are of both spins, and are converged to about 5%, except beside narrow peaks and in dips. Those at the Fermi level are averaged over about 0.1 eV, so beside a steep edge they take in its tail.", "The rest of the states lies in shells that aren't named, such as most elements' outer s, or in no orbital, as between the atoms. Most metals' empty p shells aren't projected on, so their neighbours' counts and shares take in part of that weight.", "These states are calculated without spin–orbit coupling, which would split Au 5d and I 5p."], "caution": "The crystal's structure or ground state is in some doubt; see the notes after the results.", "values": {"filled_shells": {"Ag 4d": {"electrons_per_atom": 9.8, "centre_eV": -3.7, "lower_mark_eV": -4.6, "upper_mark_eV": -2.1}, "Au 5d": {"electrons_per_atom": 9.4, "centre_eV": -4.58, "lower_mark_eV": -5.8, "upper_mark_eV": -2.7}, "I 5p": {"electrons_per_atom": 5.3, "centre_eV": -2.41, "lower_mark_eV": -4.8, "upper_mark_eV": -0.7}}, "states_at_the_fermi_level_per_eV_per_atom": 0.59, "mean_states_per_eV_per_atom_in_ranges_from_the_fermi_level": {"−1.5 to 0 eV": 0.91, "−0.3 to 0 eV": 0.46, "0 to 0.3 eV": 0.59, "0 to 1.5 eV": 0.22}, "shares_at_the_fermi_level_percent": {"I 5p": 79, "Ag 4d": 15, "Au 5d": 5, "the rest": 2}, "states_at_the_fermi_level_per_eV_per_atom_of_its_element": {"Ag 4d": 0.35, "Au 5d": 0.35, "I 5p": 0.7}}, "structure": {"cell": {"a": 15.29, "b": 8.041, "c": 7.574, "beta": 118.48}, "sites": [["Ag", "2a", 0, 0, 0], ["Ag", "4f", 0.25, 0.25, 0.5], ["Au", "2b", 0, 0.5, 0], ["I", "4i", 0.2444, 0, 0.237], ["I", "4i", 0.2324, 0, 0.7391], ["I", "8j", -0.0029, 0.2676, 0.2483]], "relaxed_in": "r²SCAN+rVV10", "starting_structure": "a calculated one from the Alexandria database"}, "ground_state": {"method": "r²SCAN+rVV10", "program": "our DFT code", "energy_above_hull_meV_per_atom": 20, "magnetic_order": "none"}, "notes_on_the_results": {"notes": ["Within 1.5 eV of the Fermi level the density of states, per eV and atom and averaged over about 0.1 eV, is highest (1.56) at −1.30 eV. Within 1.5 eV of the Fermi level it is lowest (0.000) at the upper end of that range.", "The remaining notes are on the crystal's structure and ground state.", "In our runs, under 1% of the halogen-rich crystals that began from a measured structure were metals without moments. So the real crystal may distort, split its valences or take moments, and have a gap, though HSE06 seldom opened one in such a metal's own structure."]}, "run_times": {"this_property": ["Our DFT code, r²SCAN+rVV10 single point with density of states (12 atoms, 6×6×6 k-mesh, 10×10×10 k-mesh for the density of states): 94 s on 16 vCPUs (Intel Xeon)."]}}